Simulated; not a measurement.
{"material": "amorphous SiO₂/largely crystalline HfO₂ with an oxide layer of 50% B and 50% In", "family": "dipole layers between amorphous silica and largely crystalline hafnia", "design": {"dopant": "B", "codopant": "In", "share": 50}, "added_cations_1e14_per_cm2": {"B": 3.63, "In": 3.63}, "method": "Learned potentials made this structure. NEP89 quenched the two films, and PET-MAD relaxed them, and then, with every mass set to 25 u, melted the middle of the stack at 5000 K, held it at 3200 K for 4.5 ps, cooled it to 1400 K in 9 ps and then to 100 K, and relaxed it. r²SCAN at 500 eV (PAW, Γ point, dipole correction) then relaxed it for up to 12 steps, towards 0.12 eV/Å. Atoms tagged 0 stayed where the potentials put them, and those tagged 2 moved as one body. The undoped stacks' and crystalline oxides' values were calculated beforehand in the DFT code, with the same PAW files. A threshold shift is the vacuum step of a blank, which is the same stack with a layer of HfO₂, less this stack's.", "check_against_measurements": "This method missed its check: for six elements, differences between mean shifts were 0.32 V off, where 0.25 was allowed and predicting no change gives 0.44. That supports a large change's direction, and not its size. The other quantities are unchecked. No measured shift was compared for B. No measured shift was compared for In.", "limits": "There is no silicon channel, gate metal or fixed charge, and the layer was put at the interface by hand. The potentials have no explicit long-range electrostatics. PET-MAD's energies favour large dipoles more than r²SCAN's do, so it probably exaggerates differences between layers. The slab's free faces can set its gap. The melt's height is fixed by an assumed volume for each oxide, which the added thickness mostly repeats.", "note": "This is one small glass. Its step scatters from glass to glass by 0.6 to 1.2 V, depending on the layer, so only the mean of many is a prediction. A state's shares are as the DFT code divides it among the atoms, and another division would give other shares.", "zero_of_the_shifts": "The blank only adds HfO₂ to HfO₂, which should shift nothing, yet its vacuum step lies 0.26 ± 0.05 V from that of the stack with no layer, for an unknown cause. So the zero of these shifts is unsure by about that much, and those from the blank were mostly more negative than the measured ones. This layer's mean shift is negative from the blank and positive from the stack with no layer, so the calculation doesn't show which way it moves a threshold.", "threshold_shift_of_all_cells_V": {"mean": -0.071, "standard_error": 0.074, "cells": 126, "mean_from_the_stack_with_no_layer": 0.189}, "r2SCAN": {"vacuum_step_hafnia_less_silica_eV": -1.554, "slab_gap_eV": 4.077, "highest_filled_state_shares": {"O": 0.95, "Si": 0.0, "Hf": 0.05, "In": 0.0, "B": 0.0}, "lowest_empty_state_shares": {"O": 0.57, "Si": 0.04, "Hf": 0.05, "In": 0.32, "B": 0.02}, "threshold_shift_V": 0.78, "largest_force_left_eV_per_angstrom": 0.093, "dopants": {"B": {"effective_coordination_number": 2.93, "oxygen_bond_angstrom": 1.37, "share_of_its_oxygens_on_Si": 0.33, "share_of_its_oxygens_on_Hf": 0.67}, "In": {"effective_coordination_number": 4.38, "oxygen_bond_angstrom": 2.093, "share_of_its_oxygens_on_Si": 0.5, "share_of_its_oxygens_on_Hf": 0.44}}, "Si_O_Si_bridges": 42, "oxygens_on_one_Si": 12, "O_O_bonds": 0}, "structure_from_the_learned_potentials": {"cell_angstrom": [10.5, 10.5, 29.0], "elements": "O O O O O O Si O O O O Si O Si O O O O O O Si Si O O O Si O O Si Si O O Si O O O Si Si O O O Si O Si O Si O O O O O Si Si Si O O Si Si O Si O Si O Si O O O Si O O O Si O O O Hf O O O Hf Hf Hf O O O Hf Hf O O O O O O O O O O O Hf O O Hf O Hf O Hf O O Hf Hf O O Hf O O Hf Hf Hf O O O O O Hf Hf Hf O O O O O O Hf O O O Hf Hf O O Hf Hf O O In O O O B B In O B O O O In O In O B O O O", "tags": "10001101011011010100010001101011110100110100101110011000110110110010001012112222121121221212222111111221211221212112211222212111121221121112221211111111111111111111", "positions_angstrom": [[10.468, 5.761, 12.69], [0.661, 9.747, 8.222], [6.392, 0.08, 5.957], [7.056, 6.276, 7.847], [3.925, 0.518, 15.417], [6.58, 4.629, 9.876], [3.548, 4.322, 8.469], [4.24, 1.394, 12.754], [1.014, 5.761, 5.599], [1.992, 9.326, 10.662], [6.064, 8.956, 18.244], [2.032, 4.522, 5.898], [2.902, 7.028, 11.51], [7.048, 9.619, 9.911], [0.21, 8.219, 6.104], [8.698, 2.132, 9.519], [8.786, 9.761, 6.947], [3.489, 5.394, 9.643], [6.623, 9.384, 8.371], [3.448, 2.837, 9.116], [7.683, 5.137, 8.778], [6.296, 8.553, 14.993], [4.848, 4.446, 7.5], [6.923, 8.059, 6.022], [3.56, 4.6, 5.246], [10.315, 6.133, 9.559], [4.776, 5.064, 11.83], [0.083, 6.417, 8.01], [1.498, 10.317, 9.511], [8.781, 2.547, 7.971], [6.924, 8.266, 10.815], [2.27, 4.536, 11.99], [1.588, 7.958, 11.337], [4.76, 8.482, 15.506], [0.452, 0.403, 5.844], [10.458, 3.198, 12.232], [10.4, 6.648, 6.4], [6.131, 1.59, 6.524], [0.488, 4.806, 10.192], [8.837, 7.883, 12.73], [1.228, 3.154, 5.449], [0.653, 4.551, 11.809], [7.602, 1.926, 7.084], [0.953, 1.858, 6.41], [0.42, 7.369, 10.379], [5.069, 4.354, 5.893], [8.727, 5.937, 9.754], [6.028, 0.244, 10.409], [6.826, 3.45, 12.176], [2.431, 1.623, 7.02], [10.278, 2.245, 7.464], [4.404, 1.564, 14.326], [9.27, 0.948, 10.504], [3.51, 1.493, 8.212], [5.62, 2.829, 5.572], [5.017, 1.381, 7.678], [7.313, 7.68, 12.263], [6.33, 4.846, 11.486], [8.871, 6.285, 5.914], [3.342, 5.496, 11.253], [0.4, 0.823, 10.255], [7.275, 6.494, 6.255], [7.087, 6.069, 12.217], [10.222, 7.262, 13.291], [2.263, 4.556, 7.51], [8.531, 4.134, 7.839], [8.621, 10.046, 9.991], [10.399, 9.663, 6.776], [6.222, 5.468, 5.5], [3.064, 0.186, 9.021], [0.931, 8.219, 12.782], [7.186, 9.444, 6.836], [10.096, 7.16, 17.843], [4.073, 10.188, 23.742], [2.582, 8.93, 16.396], [9.333, 1.839, 19.368], [9.309, 2.541, 21.74], [7.569, 7.748, 23.696], [7.575, 10.191, 23.744], [5.82, 3.789, 23.324], [5.701, 2.323, 19.564], [7.572, 1.13, 22.219], [0.481, 2.592, 15.243], [7.474, 1.408, 20.094], [4.071, 2.495, 23.691], [1.732, 3.248, 16.563], [4.075, 6.375, 22.218], [9.322, 0.011, 21.93], [0.028, 2.948, 17.773], [4.07, 4.938, 23.75], [0.661, 1.468, 20.072], [2.315, 2.535, 21.739], [0.575, 4.935, 23.754], [9.317, 7.789, 21.738], [5.824, 0.012, 21.927], [9.015, 3.976, 19.493], [6.916, 10.083, 15.49], [5.531, 6.168, 17.919], [2.427, 2.434, 19.659], [7.722, 6.938, 19.944], [1.873, 4.215, 18.781], [5.825, 9.04, 23.316], [5.818, 2.538, 21.736], [3.771, 5.349, 18.445], [7.57, 4.94, 23.754], [0.041, 5.19, 18.496], [8.394, 1.378, 14.849], [0.565, 2.493, 23.694], [9.319, 3.79, 23.328], [5.901, 7.478, 19.418], [5.824, 5.259, 21.934], [4.17, 3.711, 19.537], [7.572, 6.378, 22.224], [4.044, 6.663, 20.073], [0.814, 5.129, 16.532], [2.326, 9.037, 23.317], [0.576, 6.372, 22.222], [1.154, 7.145, 16.283], [2.289, 6.738, 18.091], [2.331, 7.784, 21.732], [7.565, 2.497, 23.697], [4.079, 7.746, 23.69], [9.324, 5.263, 21.942], [2.276, 8.027, 19.67], [4.072, 1.126, 22.216], [9.518, 8.17, 19.557], [0.458, 6.398, 20.106], [8.93, 9.99, 18.915], [0.694, 9.103, 19.87], [0.581, 7.743, 23.688], [5.465, 1.133, 17.895], [2.324, 5.257, 21.932], [9.323, 9.042, 23.322], [2.567, 1.654, 17.704], [8.367, 4.163, 14.87], [0.573, 10.184, 23.747], [9.219, 2.857, 16.106], [3.773, 0.046, 17.379], [3.471, 9.343, 18.947], [2.32, 0.009, 21.928], [0.571, 1.125, 22.221], [2.321, 3.789, 23.324], [5.515, 4.495, 15.199], [5.825, 7.788, 21.732], [7.019, 5.532, 16.045], [8.318, 1.75, 17.55], [7.244, 7.483, 15.68], [10.289, 7.31, 14.892], [7.154, 0.844, 14.887], [3.429, 8.124, 15.632], [7.281, 10.457, 17.752], [8.47, 4.767, 17.418], [4.336, 4.038, 15.539], [6.376, 8.472, 13.371], [6.118, 1.571, 14.362], [8.496, 1.244, 11.932], [6.096, 1.51, 11.888], [6.709, 3.892, 18.796], [8.689, 2.999, 13.127], [2.868, 6.969, 15.206], [7.972, 4.228, 18.613], [4.0, 1.268, 20.136], [3.543, 4.43, 16.615], [3.698, 2.973, 14.889]]}, "structure_after_r2SCAN": {"cell_angstrom": [10.5, 10.5, 29.0], "elements": "O O O O O O Si O O O O Si O Si O O O O O O Si Si O O O Si O O Si Si O O Si O O O Si Si O O O Si O Si O Si O O O O O Si Si Si O O Si Si O Si O Si O Si O O O Si O O O Si O O O Hf O O O Hf Hf Hf O O O Hf Hf O O O O O O O O O O O Hf O O Hf O Hf O Hf O O Hf Hf O O Hf O O Hf Hf Hf O O O O O Hf Hf Hf O O O O O O Hf O O O Hf Hf O O Hf Hf O O In O O O B B In O B O O O In O In O B O O O", "tags": "10001101011011010100010001101011110100110100101110011000110110110010001012112222121121221212222111111221211221212112211222212111121221121112221211111111111111111111", "positions_angstrom": [[10.583, 5.61, 12.647], [0.661, 9.747, 8.222], [6.392, 0.08, 5.957], [7.056, 6.276, 7.847], [4.333, -0.069, 15.375], [6.618, 4.551, 9.87], [3.548, 4.322, 8.469], [4.46, 1.077, 12.77], [1.014, 5.761, 5.599], [1.997, 9.266, 10.643], [7.323, 8.2, 18.437], [2.032, 4.522, 5.898], [2.979, 6.982, 11.522], [7.129, 9.529, 9.909], [0.21, 8.219, 6.104], [8.717, 2.106, 9.518], [8.786, 9.761, 6.947], [3.562, 5.398, 9.637], [6.623, 9.384, 8.371], [3.448, 2.837, 9.116], [7.683, 5.137, 8.778], [6.673, 8.112, 15.078], [4.848, 4.446, 7.5], [6.923, 8.059, 6.022], [3.56, 4.6, 5.246], [10.344, 6.072, 9.551], [4.877, 5.034, 11.839], [0.083, 6.417, 8.01], [1.522, 10.284, 9.505], [8.781, 2.547, 7.971], [7.143, 8.21, 10.897], [2.37, 4.448, 11.91], [1.649, 7.892, 11.339], [5.23, 8.105, 15.895], [0.452, 0.403, 5.844], [10.582, 3.056, 12.157], [10.4, 6.648, 6.4], [6.131, 1.59, 6.524], [0.523, 4.72, 10.131], [8.979, 7.692, 12.932], [1.228, 3.154, 5.449], [0.754, 4.423, 11.731], [7.602, 1.926, 7.084], [0.953, 1.858, 6.41], [0.475, 7.271, 10.411], [5.069, 4.354, 5.893], [8.752, 5.908, 9.752], [6.086, 0.109, 10.436], [6.92, 3.35, 12.196], [2.431, 1.623, 7.02], [10.278, 2.245, 7.464], [4.771, 1.015, 14.314], [9.327, 0.901, 10.449], [3.51, 1.493, 8.212], [5.62, 2.829, 5.572], [5.017, 1.381, 7.678], [7.493, 7.515, 12.313], [6.418, 4.74, 11.486], [8.871, 6.285, 5.914], [3.44, 5.461, 11.249], [0.45, 0.804, 10.248], [7.275, 6.494, 6.255], [7.269, 5.917, 12.176], [10.419, 7.064, 13.364], [2.263, 4.556, 7.51], [8.531, 4.134, 7.839], [8.69, 10.007, 9.916], [10.399, 9.663, 6.776], [6.222, 5.468, 5.5], [3.064, 0.186, 9.021], [1.028, 8.108, 12.808], [7.186, 9.444, 6.836], [10.701, 6.596, 17.87], [4.777, 9.54, 23.731], [2.966, 8.411, 16.541], [10.04, 1.163, 19.317], [10.014, 1.893, 21.729], [8.274, 7.1, 23.685], [8.28, 9.542, 23.734], [6.525, 3.141, 23.313], [6.392, 1.653, 19.547], [8.276, 0.482, 22.208], [1.045, 2.082, 15.216], [8.163, 0.755, 20.073], [4.775, 1.847, 23.68], [2.328, 2.668, 16.539], [4.78, 5.727, 22.208], [10.027, -0.637, 21.92], [0.649, 2.356, 17.738], [4.774, 4.29, 23.739], [1.363, 0.853, 20.062], [3.02, 1.887, 21.728], [1.28, 4.287, 23.743], [10.022, 7.141, 21.728], [6.529, -0.636, 21.916], [9.69, 3.353, 19.503], [7.41, 9.61, 15.503], [6.188, 5.548, 17.924], [3.115, 1.83, 19.652], [8.435, 6.172, 20.015], [2.502, 3.611, 18.802], [6.529, 8.392, 23.306], [6.522, 1.89, 21.725], [4.392, 4.742, 18.468], [8.275, 4.292, 23.743], [0.669, 4.586, 18.534], [8.745, 1.018, 14.845], [1.27, 1.845, 23.684], [10.024, 3.142, 23.318], [6.657, 6.798, 19.473], [6.528, 4.611, 21.924], [4.848, 3.056, 19.465], [8.277, 5.73, 22.213], [4.719, 6.014, 20.079], [1.385, 4.571, 16.536], [3.03, 8.389, 23.306], [1.28, 5.724, 22.211], [1.636, 6.58, 16.277], [2.924, 6.145, 18.083], [3.036, 7.136, 21.721], [8.269, 1.849, 23.686], [4.784, 7.098, 23.679], [10.028, 4.615, 21.931], [3.036, 7.426, 19.637], [4.776, 0.478, 22.206], [10.19, 7.63, 19.556], [1.128, 5.792, 20.103], [9.779, 9.531, 18.845], [1.421, 8.454, 19.827], [1.285, 7.095, 23.678], [6.113, 0.413, 17.871], [3.028, 4.609, 21.921], [10.028, 8.394, 23.311], [3.195, 1.074, 17.701], [8.894, 3.79, 14.936], [1.278, 9.536, 23.737], [9.792, 2.373, 16.069], [4.357, -0.556, 17.346], [4.39, 8.611, 18.882], [3.025, -0.639, 21.917], [1.276, 0.477, 22.21], [3.026, 3.141, 23.314], [6.124, 3.813, 15.303], [6.529, 7.14, 21.721], [7.528, 5.026, 16.174], [8.942, 1.225, 17.517], [7.62, 6.951, 15.572], [10.734, 6.924, 14.942], [7.57, 0.372, 14.849], [3.884, 7.669, 15.796], [8.017, 9.897, 17.688], [9.078, 4.202, 17.46], [4.902, 3.463, 15.612], [6.496, 8.155, 13.468], [6.482, 0.964, 14.239], [8.577, 1.142, 11.906], [6.294, 1.371, 11.897], [7.372, 3.261, 18.859], [8.832, 2.864, 13.104], [3.413, 6.557, 15.215], [8.633, 3.617, 18.657], [4.678, 0.625, 20.121], [4.095, 3.964, 16.616], [4.187, 2.409, 15.027]]}, "run_times": ["melt and quench of 2 cells with the learned potential PET-MAD, 64 runs (164 atoms): 2,041 to 6,182 s each on 4 vCPUs (AMD EPYC, Intel Xeon).", "r²SCAN relaxation, 128 runs (164 atoms): 115 to 1,090 s each on 16 vCPUs (AMD EPYC, Intel Xeon).", "HSE06 single point, 4 runs (164 atoms): 442 to 849 s each on 16 vCPUs (AMD EPYC, Intel Xeon)."]}